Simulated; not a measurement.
{"formula": "Y3MgIn2", "space_group": "P4/mmm", "property": "electric field gradients and quadrupole couplings", "method": {"name": "r²SCAN", "program": "dft", "known_error": "In our tests on 74 crystals, 83 quadrupole couplings of various elements lay typically 10% from the measured ones, and within 25% four times in five, though small ones can be far off."}, "notes": ["The gradients are for atoms at rest. Vzz is the tensor's principal value of largest size. A coupling is the size of eQVzz/h, for the isotope's tabulated quadrupole moment Q (Stone, IAEA, INDC(NDS)-0833, 2021). A site's number counts its element's sites in the structure's order.", "Spin–orbit coupling is left out, which can move the gradients at and beside In. In our tests it moved some heavy elements' by next to nothing, and Bi's in Bi₂Se₃ by over half."], "caution": "Some of these results are doubtful; see the notes after them.", "structure": {"cell": {"a": 3.768, "c": 11.273}, "sites": [["Y", "1a", 0, 0, 0], ["Y", "2g", 0, 0, 0.3344], ["Mg", "1d", 0.5, 0.5, 0.5], ["In", "2h", 0.5, 0.5, 0.1722]], "relaxed_in": "r²SCAN", "starting_structure": "a calculated one from the Alexandria database"}, "values": {"sites": {"Y1": {"Vzz_1e21_V_per_m2": -1.0, "asymmetry": 0.0}, "Y2": {"Vzz_1e21_V_per_m2": 0.44, "asymmetry": 0.0}, "Mg": {"Vzz_1e21_V_per_m2": 1.15, "asymmetry": 0.0, "isotope": "25Mg", "quadrupole_coupling_size_MHz": 5.55, "highest_NQR_line_MHz": 1.67}, "In": {"Vzz_1e21_V_per_m2": -4.93, "asymmetry": 0.0, "Vzz_axis": "along c", "isotope": "115In", "quadrupole_coupling_size_MHz": 92.1, "highest_NQR_line_MHz": 15.3}}}, "ground_state": {"method": "r²SCAN", "program": "dft", "energy_above_hull_meV_per_atom": 51, "magnetic_order": "none"}, "notes_on_the_results": {"notes": ["By Löwdin's projections, In's p orbital along the axis of Vzz holds 0.92 electrons, and the two across it 0.79 each on average. These counts move charge from anions to cations, so they compare only between sites with like neighbours, and to about 0.03 electron. In our tests an imbalance of under 0.2 electron followed the gradient poorly.", "At Y1, Y2 and Mg, a coarser mesh of k-points may change the gradient by up to a quarter, or by 0.04 × 10²¹ V/m² where it is small.", "The remaining notes are on the crystal's structure and ground state.", "Another structure of this formula, one from Alexandria in space group Cmmm, lies 24 meV per atom below the crystal."]}, "run_times": {"this_property": ["r²SCAN single point with electric field gradients (6 atoms, 2,420 k-points): 7 s on 16 vCPUs (AMD EPYC).", "r²SCAN single point with electric field gradients (6 atoms, 1,152 k-points): 13 s on 4 vCPUs (Intel Xeon).", "r²SCAN single point (6 atoms, 588 k-points): 9 s on 4 vCPUs (Intel Xeon).", "Together these used 3.3 vCPU-minutes."]}}